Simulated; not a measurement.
{"formula": "BiInSn2Te4", "space_group": "I-4m2", "property": "plasma frequency and Fermi velocity", "method": {"name": "r²SCAN+rVV10", "program": "The DFT code and BoltzTraP2 26.3.1", "known_error": "In our tests on 28 metals, its plasma frequencies missed the measured ones by 13% in the median and were mostly too high, most of all in the magnets Fe and FeSn, at 1.7 and 2.6 times the measured."}, "notes": ["BoltzTraP2 interpolated the bands from 3848 irreducible k-points. The sums over the Fermi surface are at 300 K, without spin–orbit coupling. The plasma frequency is Drude's, unscreened. All electrons are taken to have one mean free path λ, which isn't calculated. Correlations that make electrons heavier are left out."], "structure": {"cell": {"a": 6.342, "c": 12.64}, "sites": [["Bi", "2a", 0, 0, 0], ["In", "2c", 0, 0.5, 0.25], ["Sn", "2b", 0, 0, 0.5], ["Sn", "2d", 0, 0.5, 0.75], ["Te", "4e", 0, 0, 0.2499], ["Te", "4f", 0, 0.5, 0.5009]], "relaxed_in": "r²SCAN+rVV10", "starting_structure": "a calculated one from the Alexandria database"}, "values": {"plasma_frequency_eV": 2.67, "rms_fermi_velocity_1e5_m_per_s": 6.19, "resistivity_times_mean_free_path_1e-16_ohm_m2": 47.8, "lowest_plasma_frequency_eV": 2.28, "highest_plasma_frequency_eV": 2.84, "resistivity_times_mean_free_path_along_best_axis_1e-16_ohm_m2": 44.2, "resistivity_times_mean_free_path_along_worst_axis_1e-16_ohm_m2": 57.1}, "ground_state": {"method": "r²SCAN+rVV10", "program": "dft", "energy_above_hull_meV_per_atom": 48, "magnetic_order": "none"}, "notes_on_the_results": {"notes": ["The plasma frequency is 2.84 eV in the ab plane and 2.28 along c, with a root mean square of 2.67. On their own k-mesh, these sums have 0.23 states per eV and atom at the Fermi level.", "The resistivity times λ is 44.2 × 10⁻¹⁶ Ω m² in the ab plane and 57.1 along c, with a harmonic mean of 47.8.", "The remaining notes are on the crystal's structure and ground state.", "Spin–orbit coupling takes the ground state's density of states at the Fermi level from 0.21 to 0.07 per eV per atom."]}, "run_times": {"this_property": ["r²SCAN+rVV10 single point with band energies (8 atoms, 200 k-points, bands at 38 k-points): 21 s on 4 vCPUs (AMD EPYC).", "r²SCAN+rVV10 single point with band energies, 11 runs (8 atoms, 200 k-points): from 13 s (bands at 89 k-points) to 79 s (bands at 1,924 k-points) on 16 vCPUs (AMD EPYC), summing to 7.7 min.", "BoltzTraP2, band interpolation and Boltzmann transport, 5 runs (8 atoms): from 4 s (4 bands, 38 irreducible k-points) to 19 s (5 bands, 1,352 irreducible k-points) on 4 vCPUs (AMD EPYC), summing to 44 s.", "BoltzTraP2, band interpolation and Boltzmann transport (8 atoms, 5 bands, 3,848 irreducible k-points): 1.9 min on 32 vCPUs (AMD EPYC).", "Together these used 3.1 vCPU-hours."]}}